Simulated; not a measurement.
{"formula": "CoGeTe", "space_group": "Pbca", "property": "point defect", "of": {"defect": "Se on Te's site"}, "method": {"name": "r²SCAN supercell at one k-point, searched from several starting structures in PBEsol, corrected for its size, and set against HSE06's band edges", "program": "VASP 6.6.1, with our DFT code for the band edges and the permittivity, and pydefect 0.10.1 for the correction"}, "notes": ["Charges from +2 to −2 were calculated, in a supercell of 96 atoms whose images lie 12.4 Å apart. There, at one mean-value k-point, away from Γ, VASP relaxed 15 defect structures with PBEsol, and then, with r²SCAN, the best at each charge that the defect held. A relaxation stops, often at its first step in the second functional, once it is predicted to gain under 4 meV more in the first or 8 meV in the second, and that gain is counted. One that runs out of steps may have up to 50 meV left. The size correction (after Kumagai and Oba) uses a static permittivity of 31 to 33 by axis, from our DFT code's perturbation theory with r²SCAN. That functional gives this crystal a direct gap of only 0.34 eV, so the permittivity is a rough one, from a coarse k-mesh that avoids the points of high symmetry.", "An electron that might trap itself beside it wasn't sought. Only the nearest neighbours are listed, so longer bonds may be left out. HSE06 may make the gap of a non-magnetic compound of Co far too wide, as it does pyrite's by over 1 eV, so levels may lie nearer one edge or both than is given. The edges' error also passes into the formation energies of charged states, and of those with a shallow or localised carrier."], "caution": "The crystal's structure or ground state is in some doubt; see the notes after the results.", "values": {"host_band_gap_eV": 0.79, "stable_charges": [0], "transition_levels": [], "formation_energy_with_fermi_level_at_valence_band_top_eV": {"0": 0.24}, "formation_energy_with_fermi_level_in_mid_gap_eV": 0.24, "growth_for_these_energies": {"favours_the_defect": "most", "chemical_potentials_from_elements_at_0_K_eV": {"Se": -0.67, "Te": -0.21}, "in_equilibrium_with": ["the phases into which the crystal would decompose, in its place", "solid Co₂Ge₃Te₃ from the Materials Project", "solid Co₂Ge₃Se₃ from the Materials Project"]}}, "structure": {"cell": {"a": 6.168, "b": 6.208, "c": 11.128}, "sites": [["Co", "8c", 0, 0.1105, 0.1108], ["Ge", "8c", 0.1631, 0.2256, 0.9315], ["Te", "8c", 0.1184, 0.0093, 0.6755]], "relaxed_in": "r²SCAN", "starting_structure": "a calculated one from the Materials Project"}, "ground_state": {"method": "r²SCAN", "program": "our DFT code", "energy_above_hull_meV_per_atom": 18, "magnetic_order": "none"}, "notes_on_the_results": {"notes": ["Aligned by the mean electrostatic potential, HSE06's valence-band top lies 0.23 eV below r²SCAN's, and its conduction-band bottom 0.33 eV above r²SCAN's, whose gap is 0.23 eV with the supercell's settings. These values leave out spin–orbit coupling, which hardly changes the ground state's gap. Unless it is said below, a deep level stays put while those edges move, so its depth changes by that edge's shift.", "The defect is neutral at every Fermi level, with no level in the gap.", "At a charge of 0, it has 3 Co at 2.50 to 2.53 Å and 1 Ge at 2.65 Å, where Te had 3 Co at 2.57 to 2.60 Å and 1 Ge at 2.75 Å.", "These energies put the crystal 18 meV per atom above its competing phases of other formulas, which is within the functional's error, so it is taken as level with them, which narrows the chemical potentials' range or fixes them.", "The remaining notes are on the crystal's structure and ground state.", "The ground state's band edges weren't searched for again with spin–orbit coupling, so its gap with that may be too wide.", "In r²SCAN, a gap as narrow as this crystal's is often half the real one, or less."], "on_the_method": {"known_error": "This sort of defect wasn't checked systematically, but donors' levels deeper than 0.1 eV were 0.4 eV from measured ones on average, and anion vacancies' 0.6 eV; formation energies were 0.5 eV off for Schottky and Frenkel pairs, nearly all in halides, and a like calculation of neutral oxygen vacancies was 0.8 eV off."}}, "run_times": {"this_property": ["Our DFT code, r²SCAN single point (24 atoms, 24 k-points): 14 s on 4 vCPUs (AMD EPYC).", "Our DFT code, HSE06 single point with band energies, 3 runs (24 atoms, 54 k-points): from 6.4 min (bands at 4 k-points) to 9.2 min (bands at 10 k-points) on 32 vCPUs (AMD EPYC), summing to 24 min.", "Our DFT code, HSE06 single point (24 atoms, 54 k-points): 3.9 min on 32 vCPUs (AMD EPYC).", "Our DFT code, r²SCAN single point with band energies (24 atoms, 75 k-points, bands at 4 k-points): 10 s on 16 vCPUs (AMD EPYC).", "Our DFT code, r²SCAN DFPT permittivity and Born charges with their ground state (24 atoms, 18 k-points): 14 min on 16 vCPUs (AMD EPYC).", "Our DFT code, r²SCAN DFPT Γ-point phonons with their ground state (24 atoms, 18 k-points): 1.7 h on 16 vCPUs (AMD EPYC).", "pydefect, finite-size charge corrections, 12 runs: 2 to 4 s each on 4 vCPUs, summing to 31 s.", "Its runs, timed or not, include those on the perfect crystal, and any on an element, but not those behind its hull of competing phases."]}}